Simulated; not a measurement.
{"formula": "BaMgPd2In4", "space_group": "Amm2", "property": "optical response and colour of a metal", "method": {"name": "r²SCAN", "program": "dft", "known_error": "In our tests on 21 metals, its reflectance near 633 nm missed the measured one by 4 percentage points in the median, but by 19 to 28 in copper, TiN and AuAl₂, and in an earlier test by 38 in VN."}, "notes": ["The spectrum is that of independent particles, without local fields or spin–orbit coupling. The free electrons' damping isn't calculated, but taken as 0.1 eV. The transitions between bands are smeared by 0.1 eV, and their lifetimes, which would smooth peaks and dips, are left out.", "A reflectance is a flat surface's at normal incidence, and the colour is that of its mirror reflection in daylight. They and ε are means over polarisations. The film is free-standing and has that mean ε, and the sunlight is AM1.5G. The sphere is far smaller than the wavelength, and a value for a range is a mean over photon energy.", "The lowest plasmon is taken as the first energy at which ε₁ rises through zero with an ε₂ under 2, or under 5 if that zero is sharp. The strongest peak of energy loss can lie far higher. Over 8 eV ε₁ often grazes zero, so the plasmon can be many eV wide, and another zero could have counted. Its energy hasn't been tested against measurement."], "structure": {"cell": {"a": 8.011, "b": 4.574, "c": 10.305}, "sites": [["Ba", "2a", 0, 0, 0], ["Mg", "2b", 0.5, 0, 0.1234], ["Pd", "2a", 0, 0, 0.2812], ["Pd", "2b", 0.5, 0, 0.856], ["In", "4c", 0.218, 0, 0.7055], ["In", "4c", 0.3133, 0, 0.4097]], "relaxed_in": "r²SCAN", "starting_structure": "a calculated one from the Open Quantum Materials Database"}, "values": {"unscreened_plasma_energy_of_free_electrons_eV": 4.17, "least_unscreened_plasma_energy_over_polarisations_eV": 3.66, "polarisation_of_plasmon_and_onset": "along b", "lowest_plasmon_eV": 11.29, "interband_onset_eV": null, "reflectance_percent": {"450 nm": 57, "550 nm": 61, "633 nm": 63, "650 nm": 64}, "permittivity_at_633_nm": {"ε1": -8.7, "ε2": 20}, "interband_ε2": {"0.5 eV": 47, "0.75 eV": 50, "1 eV": 44, "1.25 eV": 37, "1.5 eV": 29, "2 eV": 19, "3 eV": 11, "5 eV": 4.5}, "plasmonic_quality_−ε1/ε2_at_633_nm": 0.43, "colour_CIELAB": {"L*": 82, "a*": 0, "b*": 3, "C*": 3}, "sunlight_absorbed_by_an_opaque_piece_percent": 36, "daylight_through_a_10_nm_film_percent": 24, "width_of_hyperbolic_range_eV": 0.0, "absorption_of_a_small_sphere_in_water_um2_per_um3": {"400 to 700 nm": 18, "700 to 1350 nm": 4.3}, "mean_interband_ε2_from_800_to_2500_nm": 41}, "ground_state": {"method": "r²SCAN", "program": "dft", "energy_above_hull_meV_per_atom": 110, "magnetic_order": "none"}, "notes_on_the_results": {"notes": ["The free electrons' plasma energy is 4.17 eV (3.7 along a, 4.7 along b and 4.0 along c). The plasmon is given for light polarised along b, where the crystal conducts best. That polarisation's ε₁ first rises through zero at 2.62 eV, but with an ε₂ of 14 that is too damped to count as a plasmon. The lowest zero that is sharp, or has little loss, is the plasmon at 11.29 eV.", "For light polarised along b, the ε₂ of the transitions between bands is already over 1 at 0.3 eV, the lowest energy that is looked at, so no onset is given. A clear window, in which it stays under 1 just above the plasmon, is looked for only where the plasmon lies under 5 eV.", "At 633 nm, depending on the polarisation, it reflects 63% along a, 60% along b and 66% along c, a contrast of 6 points.", "The absorption of a small sphere of it in water has no strong, clear peak between 0.5 and 5 eV, but rises to 119 μm² per μm³ by 5 eV. The sphere's plasmon needs ε₁ near −3.5 and a small ε₂.", "From 0.60 eV to 0.98 eV, ε₁ is negative for one polarisation and positive for another, and that is the widest of several such stretches. But to count as hyperbolic it has to be larger in size than ε₂ in both, and no such range is 0.05 eV wide. Within that stretch it comes nearest at 0.68 eV, where ε is −14 + 58i along a, −18 + 49i along b and 14 + 52i along c."]}, "run_times": {"this_property": ["r²SCAN single point with independent-particle optics (8 atoms, 400 k-points, 200-point k-mesh for the optics, 124 bands, k·p interpolation between the k-points): 2.5 min on 4 vCPUs (Intel Xeon)."]}}